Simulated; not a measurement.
{"formula": "K2CrF5", "space_group": "C2/c", "property": "effective masses", "method": {"name": "r²SCAN+U without spin–orbit coupling or phonons, as the bare bands' conductivity masses, averaged over each edge's carriers at 300 K", "program": "The DFT code and BoltzTraP2 26.3.1"}, "notes": ["A carrier's mass is the harmonic mean over directions.", "The distance to the next band is the least at one k-point, among the states within 0.1 eV of the edge.", "The moments are held in their order, which a real crystal may have lost at 300 K. Another order, even of nearly the same energy, can halve or double a heavy mass.", "Values are capped at 50 mₑ. A heavier mass is only rough, and the interpolation's noise can make it far too light.", "These masses can depend strongly on the U, and with the same U two codes differed by a quarter in one of our tests. Real carriers in such a crystal may hop as small polarons, which are left out.", "Coordinates of k are in the reciprocal axes of the conventional cell.", "The remaining notes are on the crystal's structure and ground state.", "In our tests on five chlorides and bromides, the gap in r²SCAN with a U was up to 1.5 eV too narrow. We have tested no fluoride, whose gap may be several eV too narrow.", "r²SCAN+U can choose the wrong magnetic order, or give one to a crystal that really has none."], "caution": "Some of these results are doubtful; see the notes after them.", "values": {"electron_mass_mₑ": 3.0, "electron_masses_by_direction_mₑ": {"along c": 1.0, "along b": "over 50", "normal to the bc plane": "over 50"}, "electron_density_of_states_mass_mₑ": 11, "effective_density_of_conduction_states_at_300_K_per_cm3": 8.6e+20, "conduction_bottom_at": "zone-boundary point k = (0.5, 0.5, 0)", "distance_to_the_next_conduction_band_of_its_spin_eV": 0.8, "hole_mass_mₑ": "over 50", "hole_masses_by_direction_mₑ": {"along b": "over 50", "at 10° from a": "over 50", "at 10° from the normal to the ab plane": "over 50"}, "hole_density_of_states_mass_mₑ": 31, "effective_density_of_valence_states_at_300_K_per_cm3": 4.3e+21, "valence_top_at": "zone-boundary point k = (0.5, 0.5, 0)", "distance_to_the_next_valence_band_of_its_spin_eV": 0.24}, "structure": {"cell": {"a": 12.73, "b": 6.1, "c": 7.441, "beta": 122.17}, "sites": [["K", "8f", 0.1624, 0.4895, 0.4757], ["Cr", "4a", 0, 0, 0], ["F", "4e", 0, 0.8901, 0.25], ["F", "8f", 0.0519, 0.2831, 0.1185], ["F", "8f", 0.1686, 0.0906, 0.6279]], "relaxed_in": "r²SCAN+U (U = 1 eV on Cr)", "starting_structure": "a calculated one from the Alexandria database"}, "ground_state": {"method": "r²SCAN+U", "program": "dft", "energy_above_hull_meV_per_atom": 23, "magnetic_order": "antiferromagnetic", "kind_of_order_is_decided_in_this_method": false}, "notes_on_the_results": {"notes": ["Electrons, whose edge lies at the zone-boundary point k = (0.5, 0.5, 0): 1.00 mₑ along c, 180 along b and 350 normal to the bc plane, with a harmonic mean of 2.96. Their density-of-states mass, with all bands and valleys, is 10.5 mₑ. At the edge's own wavevector, the next band of its spin lies 1.00 eV higher. Among the states within 0.1 eV of the edge, that vertical distance falls to about 0.80 eV.", "Holes, whose edge lies at the zone-boundary point k = (0.5, 0.5, 0): 93 mₑ along b, 350 at 10° from a and 1400 at 10° from the normal to the ab plane, with a harmonic mean of 210. Their density-of-states mass, with all bands and valleys, is 30.9 mₑ. At the edge's own wavevector, the next band of its spin lies 0.27 eV lower. Among the states within 0.1 eV of the edge, that vertical distance falls to about 0.24 eV.", "The remaining notes are on the crystal's structure and ground state.", "The crystal lies 23 meV per atom above another structure of this formula, one built by analogy with a form of Rb₂CrF₅, in space group Pnma.", "The magnetic order is undecided, since the lowest states are too close to rank with confidence.", "The gap depends on the order: in r²SCAN+U and on the same k-points, another state, with a net moment of 3.0 μB per formula unit, has a gap that is 0.36 eV narrower."], "on_the_method": {"known_error": "We have no test on magnets or on bands as narrow as its holes', whose masses depend strongly on the functional and the U, and whose real carriers often hop as small polarons."}}, "run_times": {"this_property": ["r²SCAN+U single point with band energies, 5 runs (16 atoms, 144 k-points, spin-polarised): from 33 s (bands at 320 k-points) to 59 s (bands at 278 k-points) on 16 vCPUs, summing to 4.0 min.", "BoltzTraP2, band interpolation and Boltzmann transport (16 atoms, 8 bands, 664 irreducible k-points): 10 s on 4 vCPUs (AMD EPYC).", "Together these used 65 vCPU-minutes."]}}